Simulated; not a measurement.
{"formula": "Hf2NbMn8Al", "space_group": "P3m1", "property": "magnetic moments under pressure", "method": {"name": "r²SCAN, from cells of slightly less and more volume with the shape and atoms relaxed, at 0 K", "program": "dft", "known_error": "In our tests of r²SCAN on three strongly magnetic metals, the net moment's fall with pressure was within 12% of the measured one in two of them, but three times too small in YFe₂, and in 29 crystals whose d ln m/d ln V was 1 or more, another meta-GGA found no magnetic order in half, and typically differed by a factor of two in the rest."}, "notes": ["r²SCAN can give V, Cr or Mn moments that are too large, or that the real metal lacks, and may then make it far too soft. In one test, on ten metals in which a third or more of the atoms were of those elements and had at least 1 μB, three bulk moduli were 24 to 43% below the measured ones, and the rest within 18%.", "The values leave out spin–orbit coupling.", "The remaining notes are on the crystal's structure and ground state.", "r²SCAN can give a metal moments that are too large, or that the real one lacks, and can choose the wrong order.", "r²SCAN's large moments on Mn made several metals' volumes over 5% too large in our tests."], "caution": "The crystal's structure or ground state is in some doubt; see the notes after the results.", "structure": {"cell": {"a": 5.06, "c": 8.081}, "sites": [["Hf", "1a", 0, 0, 0], ["Hf", "1b", "1/3", "2/3", 0.4928], ["Nb", "1a", 0, 0, 0.638], ["Mn", "1c", "2/3", "1/3", 0.0674], ["Mn", "1c", "2/3", "1/3", 0.5684], ["Mn", "3d", 0.4953, 0.5047, 0.8158], ["Mn", "3d", 0.8385, 0.1615, 0.3157], ["Al", "1b", "1/3", "2/3", 0.1261]], "relaxed_in": "r²SCAN", "starting_structure": "a calculated one, made by putting other elements into a structure from the Materials Project or the Crystallography Open Database and relaxing it with the learned potential PET-OMat"}, "values": {"log_moment_slope_with_log_volume": 1.8, "hydrostatic_bulk_modulus_GPa": 87.1}, "ground_state": {"method": "r²SCAN", "program": "dft", "energy_above_hull_meV_per_atom": 35, "magnetic_order": "antiferromagnetic"}, "notes_on_the_results": {"notes": ["With 2% less and more volume (steps of 0.02 in ln V), and the shape and atoms relaxed, in the same magnetic order, the pressure changes by +1.80 and −1.68 GPa, which is a bulk modulus of 87.1 GPa. Each 1% of volume changes a by 0.35% and c by 0.31%.", "The integral of the spin density's size, which is 2.20 μB per atom, changes by −3.73% when squeezed and by +3.48% when stretched, so d ln m/d ln V is 1.80.", "The remaining notes are on the crystal's structure and ground state.", "In its magnetic order, a distortion strains the crystal by up to 1.4% and shifts atoms by up to 0.07 Å, which is averaged out in the structure that is given."]}, "run_times": {"this_property": ["r²SCAN relaxation in a fixed cell, 7 runs (24 atoms, 240 k-points, spin-polarised): from 3.1 min (3 steps) to 10 min (4 steps) on 16 vCPUs, summing to 36 min."]}}